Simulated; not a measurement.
{"material": "amorphous SiO₂/largely crystalline HfO₂ with an oxide layer of 75% Tc and 25% Nb", "family": "dipole layers between amorphous silica and largely crystalline hafnia", "design": {"dopant": "Nb", "codopant": "Tc", "share": 75}, "added_cations_1e14_per_cm2": {"Nb": 1.81, "Tc": 5.44}, "method": "Learned potentials made this structure. NEP89 quenched the two films, and PET-MAD relaxed them, and then, with every mass set to 25 u, melted the middle of the stack at 5000 K, held it at 3200 K for 4.5 ps, cooled it to 1400 K in 9 ps and then to 100 K, and relaxed it. r²SCAN at 500 eV (PAW, Γ point, dipole correction) then relaxed it for up to 12 steps, towards 0.12 eV/Å. Atoms tagged 0 stayed where the potentials put them, and those tagged 2 moved as one body. The undoped stacks' and crystalline oxides' values were calculated beforehand in the DFT code, with the same PAW files. A threshold shift is the vacuum step of a blank, which is the same stack with a layer of HfO₂, less this stack's. In trials with Tc alone, no chain of bonds joined the silica to the hafnia in 8 of 11 cells. The shift of such a cell is that of two separate faces with the oxide between them, and not of a bonded gate stack.", "check_against_measurements": "This method missed its check: for six elements, differences between mean shifts were 0.32 V off, where 0.25 was allowed and predicting no change gives 0.44. That supports a large change's direction, and not its size. The other quantities are unchecked. No measured shift was compared for Nb. No measured shift was compared for Tc.", "limits": "There is no silicon channel, gate metal or fixed charge, and the layer was put at the interface by hand. The potentials have no explicit long-range electrostatics. PET-MAD's energies favour large dipoles more than r²SCAN's do, so it probably exaggerates differences between layers. The slab's free faces can set its gap. The melt's height is fixed by an assumed volume for each oxide, which the added thickness mostly repeats.", "note": "This is one small glass. Its step scatters from glass to glass by 0.6 to 1.2 V, depending on the layer, so only the mean of many is a prediction. A state's shares are as the DFT code divides it among the atoms, and another division would give other shares.", "zero_of_the_shifts": "The blank only adds HfO₂ to HfO₂, which should shift nothing, yet its vacuum step lies 0.26 ± 0.05 V from that of the stack with no layer, for an unknown cause. So the zero of these shifts is unsure by about that much, and those from the blank were mostly more negative than the measured ones.", "r2SCAN": {"vacuum_step_hafnia_less_silica_eV": -0.86, "slab_gap_eV": 1.657, "highest_filled_state_shares": {"O": 0.96, "Si": 0.0, "Hf": 0.03, "Tc": 0.0, "Nb": 0.01}, "lowest_empty_state_shares": {"O": 0.48, "Si": 0.01, "Hf": 0.01, "Tc": 0.49, "Nb": 0.01}, "threshold_shift_V": -0.917, "largest_force_left_eV_per_angstrom": 0.146, "dopants": {"Nb": {"effective_coordination_number": 4.46, "oxygen_bond_angstrom": 1.91, "share_of_its_oxygens_on_Si": 0.0, "share_of_its_oxygens_on_Hf": 0.56}, "Tc": {"effective_coordination_number": 3.93, "oxygen_bond_angstrom": 1.717, "share_of_its_oxygens_on_Si": 0.16, "share_of_its_oxygens_on_Hf": 0.2}}, "Si_O_Si_bridges": 46, "oxygens_on_one_Si": 4, "O_O_bonds": 0}, "structure_from_the_learned_potentials": {"cell_angstrom": [10.5, 10.5, 32.0], "elements": "O O Si O Si Si Si O O O O Si O O O O O O O Si O Si O Si O Si Si O O Si O Si O O O O O Si O O Si O Si Si O O Si O O O O Si Si O O O Si O Si O O O O O O O O Si O Si Si O O O O O Hf O O Hf Hf Hf O O Hf O O O O O Hf O O Hf Hf Hf Hf O O O O O Hf O Hf O O O Hf O O O O O O O Hf Hf Hf Hf Hf O Hf Hf O O O O O O Hf O O Hf O O O Hf O O Hf O O O O O O O O O O Tc Tc O O O O O O Nb O O O Tc O O Tc O O O Tc O Nb Tc O O O O", "tags": "1010111001001001011010101001001001000011101110100000010011100111011000101121211111112112222112121211112112212112222211111121211111112111122111111111111111111111111111111111111111", "positions_angstrom": [[3.91, 1.616, 10.041], [4.858, 1.587, 7.618], [4.835, 6.662, 9.499], [4.294, 5.002, 6.696], [9.091, 1.537, 11.112], [5.034, 2.514, 10.851], [4.593, 6.83, 13.77], [9.667, 4.363, 6.101], [8.791, 8.791, 8.244], [1.479, 0.294, 11.25], [9.619, 6.216, 7.764], [8.195, 3.984, 6.722], [3.825, 5.679, 10.293], [8.882, 0.385, 5.149], [7.023, 5.058, 6.365], [8.162, 2.763, 10.707], [2.601, 3.229, 5.885], [3.428, 8.89, 11.191], [5.956, 3.386, 9.8], [2.325, 1.642, 5.986], [10.225, 7.404, 20.33], [7.65, 1.052, 5.995], [1.861, 4.319, 11.598], [9.894, 7.629, 8.5], [6.018, 7.004, 13.064], [5.708, 5.776, 6.953], [1.197, 8.036, 6.225], [9.919, 5.124, 11.821], [0.794, 8.129, 7.822], [0.125, 5.529, 6.67], [5.767, 7.466, 10.518], [8.999, 10.402, 8.25], [2.305, 1.253, 7.589], [3.548, 5.976, 12.868], [0.942, 1.291, 5.243], [7.701, 0.554, 7.547], [5.988, 5.991, 8.541], [3.509, 1.893, 8.495], [6.657, 9.379, 11.829], [8.202, 7.27, 11.855], [3.373, 4.902, 11.642], [0.524, 9.231, 5.372], [6.674, 7.777, 11.802], [4.48, 9.924, 14.44], [3.189, 8.315, 17.967], [8.339, 3.732, 8.318], [0.405, 3.882, 12.168], [3.242, 3.494, 8.505], [4.696, 9.592, 7.061], [5.389, 7.23, 6.292], [7.774, 2.646, 5.942], [4.857, 0.524, 6.36], [4.173, 8.086, 6.969], [7.872, 5.317, 10.27], [3.883, 7.493, 8.463], [3.593, 0.827, 5.377], [7.53, 3.837, 9.723], [4.152, 8.338, 14.167], [9.033, 6.191, 10.99], [1.544, 5.079, 7.33], [6.196, 0.616, 5.462], [0.206, 4.696, 16.665], [4.336, 3.605, 11.835], [9.965, 7.149, 10.048], [0.556, 6.672, 5.604], [9.23, 0.53, 9.793], [2.817, 0.751, 18.19], [10.387, 0.167, 5.729], [2.803, 8.039, 6.108], [2.924, 4.26, 7.1], [6.707, 0.324, 12.522], [10.269, 0.291, 7.34], [5.068, 2.782, 23.63], [8.524, 1.036, 24.041], [6.156, 4.537, 25.027], [7.616, 9.744, 22.405], [1.882, 6.283, 26.004], [5.147, 6.278, 23.545], [5.486, 1.058, 21.278], [1.664, 6.35, 22.402], [3.588, 4.345, 20.135], [3.628, 0.995, 20.376], [4.788, 5.942, 15.123], [8.538, 8.009, 24.023], [9.567, 1.034, 25.781], [7.573, 2.827, 22.37], [2.288, 2.677, 20.541], [6.155, 1.036, 25.034], [8.353, 2.784, 26.128], [3.211, 8.035, 25.965], [7.044, 6.289, 24.409], [7.324, 2.54, 18.392], [2.383, 9.756, 20.618], [1.882, 9.78, 26.007], [4.178, 8.034, 24.142], [7.045, 2.785, 24.409], [1.455, 2.838, 22.334], [8.351, 6.278, 26.124], [7.85, 6.358, 22.111], [3.206, 7.934, 22.281], [6.007, 8.041, 16.382], [10.1, 9.897, 21.388], [9.568, 4.535, 25.769], [10.209, 4.806, 20.04], [6.401, 6.065, 20.502], [3.207, 1.032, 25.955], [0.13, 2.776, 25.065], [8.159, 8.705, 20.047], [7.045, 9.786, 24.412], [8.537, 4.572, 23.99], [2.678, 6.277, 24.17], [8.35, 9.78, 26.134], [0.129, 6.282, 25.068], [0.129, 9.78, 25.077], [6.154, 8.036, 25.036], [0.842, 4.53, 26.841], [4.141, 4.525, 24.084], [4.141, 1.026, 24.11], [6.512, 9.864, 20.553], [8.991, 4.404, 21.848], [6.511, 2.735, 20.459], [7.868, 0.948, 16.229], [9.567, 8.035, 25.777], [9.057, 8.178, 21.926], [3.209, 4.536, 25.953], [6.645, 10.296, 18.376], [4.65, 9.78, 19.686], [2.621, 9.713, 24.16], [5.443, 4.429, 21.197], [5.721, 7.972, 21.073], [3.76, 8.058, 20.304], [5.094, 9.779, 23.599], [0.841, 1.035, 26.851], [9.1, 1.03, 22.058], [9.408, 0.374, 18.398], [7.975, 6.24, 15.876], [2.236, 4.754, 18.618], [1.88, 2.781, 26.002], [0.84, 8.029, 26.849], [8.665, 3.468, 15.363], [1.499, 9.82, 22.372], [3.016, 4.599, 22.175], [0.507, 7.967, 22.772], [2.582, 2.875, 24.134], [4.511, 6.221, 19.683], [7.853, 1.054, 20.42], [7.05, 6.535, 18.526], [4.946, 4.414, 17.49], [2.093, 6.548, 20.418], [8.558, 8.648, 17.241], [0.6, 1.052, 22.935], [4.503, 4.284, 15.868], [2.742, 9.822, 17.225], [0.344, 2.033, 16.072], [4.637, 2.681, 19.536], [8.284, 0.798, 12.36], [5.442, 3.099, 15.14], [5.937, 0.014, 13.967], [5.832, 1.447, 11.756], [0.789, 5.82, 19.078], [4.182, 10.186, 16.028], [7.711, 4.444, 20.265], [3.325, 0.146, 13.507], [7.398, 7.338, 17.002], [0.526, 3.835, 13.804], [1.573, 9.746, 16.033], [10.334, 3.524, 15.494], [10.408, 7.026, 17.868], [3.052, 1.032, 22.351], [2.885, 3.847, 15.731], [2.36, 9.722, 12.192], [1.293, 8.628, 12.885], [9.907, 8.624, 18.853], [7.854, 0.942, 17.899], [0.96, 9.402, 18.489], [10.022, 2.701, 21.495], [0.444, 4.769, 22.605], [10.41, 2.397, 11.656]]}, "structure_after_r2SCAN": {"cell_angstrom": [10.5, 10.5, 32.0], "elements": "O O Si O Si Si Si O O O O Si O O O O O O O Si O Si O Si O Si Si O O Si O Si O O O O O Si O O Si O Si Si O O Si O O O O Si Si O O O Si O Si O O O O O O O O Si O Si Si O O O O O Hf O O Hf Hf Hf O O Hf O O O O O Hf O O Hf Hf Hf Hf O O O O O Hf O Hf O O O Hf O O O O O O O Hf Hf Hf Hf Hf O Hf Hf O O O O O O Hf O O Hf O O O Hf O O Hf O O O O O O O O O O Tc Tc O O O O O O Nb O O O Tc O O Tc O O O Tc O Nb Tc O O O O", "tags": "1010111001001001011010101001001001000011101110100000010011100111011000101121211111112112222112121211112112212112222211111121211111112111122111111111111111111111111111111111111111", "positions_angstrom": [[3.902, 1.604, 10.038], [4.858, 1.587, 7.618], [4.855, 6.68, 9.492], [4.294, 5.002, 6.696], [9.147, 1.541, 11.077], [5.059, 2.484, 10.823], [4.587, 6.845, 13.696], [9.667, 4.363, 6.101], [8.791, 8.791, 8.244], [1.257, 0.054, 11.463], [9.619, 6.216, 7.764], [8.195, 3.984, 6.722], [3.883, 5.656, 10.256], [8.882, 0.385, 5.149], [7.023, 5.058, 6.365], [8.205, 2.768, 10.703], [2.601, 3.229, 5.885], [3.23, 8.695, 11.236], [5.977, 3.363, 9.775], [2.325, 1.642, 5.986], [10.677, 7.484, 19.824], [7.65, 1.052, 5.995], [1.915, 4.311, 11.434], [9.894, 7.629, 8.5], [6.034, 6.962, 13.022], [5.708, 5.776, 6.953], [1.197, 8.036, 6.225], [9.972, 5.099, 11.779], [0.794, 8.129, 7.822], [0.125, 5.529, 6.67], [5.783, 7.496, 10.501], [8.999, 10.402, 8.25], [2.305, 1.253, 7.589], [3.559, 5.946, 12.816], [0.942, 1.291, 5.243], [7.701, 0.554, 7.547], [5.988, 5.991, 8.541], [3.509, 1.893, 8.495], [6.759, 9.355, 11.785], [8.237, 7.227, 11.867], [3.423, 4.877, 11.586], [0.524, 9.231, 5.372], [6.716, 7.756, 11.784], [4.574, 9.949, 14.332], [3.509, 8.381, 17.73], [8.339, 3.732, 8.318], [0.492, 3.872, 12.056], [3.242, 3.494, 8.505], [4.696, 9.592, 7.061], [5.389, 7.23, 6.292], [7.774, 2.646, 5.942], [4.857, 0.524, 6.36], [4.173, 8.086, 6.969], [7.882, 5.307, 10.271], [3.883, 7.493, 8.463], [3.593, 0.827, 5.377], [7.543, 3.826, 9.726], [4.175, 8.377, 14.006], [9.059, 6.167, 10.979], [1.544, 5.079, 7.33], [6.196, 0.616, 5.462], [0.688, 4.779, 16.499], [4.375, 3.577, 11.816], [9.978, 7.146, 10.043], [0.556, 6.672, 5.604], [9.252, 0.533, 9.767], [3.211, 0.902, 17.939], [10.387, 0.167, 5.729], [2.803, 8.039, 6.108], [2.924, 4.26, 7.1], [6.795, 0.315, 12.445], [10.269, 0.291, 7.34], [5.688, 2.872, 23.214], [9.132, 1.115, 23.617], [6.773, 4.627, 24.602], [8.196, 9.821, 21.971], [2.498, 6.373, 25.579], [5.777, 6.363, 23.098], [6.083, 1.138, 20.894], [2.294, 6.415, 21.992], [4.2, 4.366, 19.687], [4.202, 1.07, 19.999], [4.701, 6.029, 15.108], [9.156, 8.113, 23.596], [10.184, 1.124, 25.357], [8.19, 2.898, 21.94], [2.877, 2.766, 20.126], [6.772, 1.126, 24.61], [8.97, 2.874, 25.704], [3.828, 8.125, 25.541], [7.661, 6.379, 23.984], [7.86, 2.601, 17.923], [2.953, 9.839, 20.273], [2.499, 9.87, 25.583], [4.799, 8.121, 23.725], [7.662, 2.875, 23.985], [2.055, 2.933, 21.923], [8.968, 6.369, 25.7], [8.435, 6.44, 21.716], [3.811, 7.994, 21.884], [6.246, 8.112, 16.16], [10.664, 9.973, 21.017], [10.185, 4.625, 25.344], [10.841, 4.926, 19.632], [6.95, 6.122, 20.157], [3.824, 1.122, 25.53], [0.747, 2.866, 24.641], [8.696, 8.811, 19.566], [7.662, 9.876, 23.988], [9.149, 4.649, 23.564], [3.309, 6.359, 23.76], [8.967, 9.87, 25.71], [0.746, 6.372, 24.644], [0.746, 9.87, 24.652], [6.771, 8.126, 24.611], [1.459, 4.62, 26.417], [4.759, 4.615, 23.667], [4.761, 1.119, 23.691], [7.061, 9.957, 20.144], [9.603, 4.483, 21.423], [7.121, 2.792, 20.028], [8.146, 1.028, 15.672], [10.184, 8.125, 25.353], [9.639, 8.267, 21.503], [3.826, 4.626, 25.529], [7.107, 10.368, 17.924], [5.198, 9.867, 19.293], [3.235, 9.793, 23.741], [6.027, 4.45, 20.784], [6.314, 8.059, 20.651], [4.32, 8.133, 19.907], [5.707, 9.868, 23.18], [1.458, 1.125, 26.426], [9.683, 1.131, 21.624], [9.807, 0.33, 17.737], [8.052, 6.239, 15.387], [2.843, 4.913, 18.222], [2.498, 2.872, 25.577], [1.457, 8.119, 26.424], [8.975, 3.639, 15.364], [2.057, 9.9, 22.0], [3.617, 4.699, 21.729], [1.074, 8.007, 22.307], [3.197, 2.984, 23.714], [5.059, 6.283, 19.345], [8.447, 1.122, 19.968], [7.523, 6.542, 18.138], [5.472, 4.439, 17.273], [2.59, 6.748, 20.008], [8.94, 8.547, 16.742], [1.179, 1.154, 22.522], [4.856, 4.299, 15.704], [2.917, 9.911, 17.114], [0.59, 2.083, 15.97], [5.243, 2.697, 19.117], [8.363, 0.798, 12.324], [5.943, 3.442, 14.757], [6.022, 0.03, 13.87], [5.904, 1.407, 11.658], [1.376, 5.966, 18.646], [4.387, 10.224, 15.902], [8.302, 4.53, 19.854], [3.388, 0.154, 13.397], [7.673, 7.342, 16.591], [0.748, 3.817, 13.684], [1.835, 9.881, 15.831], [10.644, 3.594, 15.406], [11.06, 7.228, 17.39], [3.632, 1.147, 21.959], [3.371, 3.509, 15.666], [2.293, 9.565, 12.336], [1.351, 8.494, 13.213], [10.321, 8.687, 18.371], [8.265, 1.0, 17.339], [1.383, 9.627, 18.314], [10.628, 2.791, 21.056], [1.044, 4.85, 22.2], [10.487, 2.395, 11.564]]}, "run_times": ["melt and quench of 2 cells with the learned potential PET-MAD, 64 runs (178 atoms): 2,289 to 5,426 s each on 4 vCPUs (AMD EPYC, Intel Xeon).", "r²SCAN relaxation, 127 runs (178 atoms): 216 to 880 s each on 16 vCPUs (AMD EPYC, Intel Xeon).", "HSE06 single point, 4 runs (178 atoms): 954 to 1,669 s each on 16 vCPUs (AMD EPYC, Intel Xeon)."]}